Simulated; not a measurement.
{"formula": "Ni5RhZn6", "space_group": "Cmmm", "property": "electric field gradients and quadrupole couplings", "method": {"name": "r²SCAN", "program": "our DFT code", "known_error": "In our tests on 74 crystals, 83 quadrupole couplings of various elements lay typically 10% from the measured ones, and within 25% four times in five, though small ones can be far off."}, "notes": ["The gradients are for atoms at rest. Vzz is the tensor's principal value of largest size. A coupling is the size of eQVzz/h, for the isotope's tabulated quadrupole moment Q (Stone, IAEA, INDC(NDS)-0833, 2021). A site's number counts its element's sites in the structure's order."], "caution": "Some of these results are doubtful; see the notes after them.", "values": {"sites": {"Ni1": {"Vzz_1e21_V_per_m2": null}, "Ni2": {"Vzz_1e21_V_per_m2": -0.31, "asymmetry": 0.83, "isotope": "61Ni", "quadrupole_coupling_size_MHz": 1.2, "highest_NQR_line_MHz": 0.663}, "Ni3": {"Vzz_1e21_V_per_m2": 0.62, "asymmetry": 0.92, "isotope": "61Ni", "quadrupole_coupling_size_MHz": 2.41, "highest_NQR_line_MHz": 1.36}, "Rh": {"Vzz_1e21_V_per_m2": -1.66, "asymmetry": 0.78}, "Zn1": {"Vzz_1e21_V_per_m2": 1.52, "asymmetry": 0.62, "Vzz_axis": "along b", "isotope": "67Zn", "quadrupole_coupling_size_MHz": 4.49, "highest_NQR_line_MHz": 1.27}, "Zn2": {"Vzz_1e21_V_per_m2": -1.17, "asymmetry": 0.4, "Vzz_axis": "along its bonds to Ni and Rh", "isotope": "67Zn", "quadrupole_coupling_size_MHz": 3.46, "highest_NQR_line_MHz": 1.01}}}, "structure": {"cell": {"a": 4.023, "b": 12.074, "c": 5.868}, "sites": [["Ni", "2a", 0, 0, 0], ["Ni", "4i", 0, 0.3331, 0], ["Ni", "4j", 0, 0.3325, 0.5], ["Rh", "2d", 0, 0, 0.5], ["Zn", "4l", 0, 0.5, 0.2413], ["Zn", "8n", 0, 0.1696, 0.2463]], "relaxed_in": "r²SCAN", "starting_structure": "a calculated one from the Alexandria database"}, "ground_state": {"method": "r²SCAN", "program": "our DFT code", "energy_above_hull_meV_per_atom": 5, "magnetic_order": "none"}, "notes_on_the_results": {"notes": ["In 10²¹ V/m², Vzz comes out as +0.14 (asymmetry 0.29) at Ni1. That isn't given as a value, since it changes much with the k-points.", "The gradient at Ni2 and Ni3 is less sure than the known error says. In our repeats of gradients over 0.3 × 10²¹ V/m² that passed our other checks, our DFT code's and VASP's sizes differed by over a quarter at 17 of 48 sites of Ni and 12 of 44 of Ir, against 4% of all others.", "At Ni2, Ni3 and Rh, a coarser mesh of k-points may change the gradient by up to a quarter, or by 0.04 × 10²¹ V/m² where it is small.", "Where the asymmetry is near 1, Vzz's sign and axis say little."]}, "run_times": {"this_property": ["Our DFT code, r²SCAN single point with electric field gradients (12 atoms, 1,344 k-points): 29 s on 16 vCPUs (AMD EPYC).", "Our DFT code, r²SCAN single point with electric field gradients (12 atoms, 576 k-points): 54 s on 4 vCPUs (AMD EPYC).", "Together these used 11 vCPU-minutes."]}}